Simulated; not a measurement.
{"formula": "CdTiTeO6", "space_group": "P-31c", "property": "relaxed structure and formation energy", "method": {"name": "r²SCAN", "program": "dft", "known_error": "On oxides and halides in our tests, it missed measured formation enthalpies by 0.07 eV per atom and volumes by 1% on average. Its competing phases and elements may have used any of our builds. Put on one zero, their energies agreed within 0.13 meV per atom in nine of ten, but about one magnetic run in fifty ended in another state."}, "notes": ["A learned potential took the relaxation's first steps, and DFT finished it. No distortion of lower symmetry was looked for, except any that an order of spins or orbitals brings, so the crystal may be unstable against one.", "The values with spin–orbit coupling rest on a further run, with no atom moved. All the others leave it out.", "The hull is built from a list of measured and predicted phases of these elements, in the same method. Most of those were relaxed by a learned potential and then loosely by DFT, which in a few left the potential's cell as it was.", "In our tests the cohesive energies of 22 transition metals missed by 0.4 eV per atom on average, and a compound carries its elements' errors in proportion.", "Our list of phases has no other structure of this formula, so none was compared.", "The gap in r²SCAN is typically 20 to 30% too narrow, by our tests."], "structure": {"cell": {"a": 5.162, "c": 9.61}, "sites": [["Cd", "2b", 0, 0, 0], ["Ti", "2c", "1/3", "2/3", 0.25], ["Te", "2d", "2/3", "1/3", 0.25], ["O", "12i", 0.0059, 0.3727, 0.6401]], "relaxed_in": "r²SCAN", "before_relaxation": {"source": "a calculated one from the Alexandria database", "space_group": "P-31c", "cell": {"a": 5.225, "c": 9.786}, "sites": [["Cd", "2b", 0, 0, 0], ["Ti", "2c", "1/3", "2/3", 0.25], ["Te", "2d", "2/3", "1/3", 0.25], ["O", "12i", 0.0045, 0.373, 0.6406]]}}, "values": {"formation_energy_eV_per_atom": -1.916, "energy_above_hull_meV_per_atom": 0, "cohesive_energy_eV_per_atom": 4.7, "band_gap_eV": 2.81, "gap_is_direct": false, "least_direct_gap_eV": 3.14, "density_g_per_cm3": 5.75, "volume_Å3_per_atom": 12.32, "magnetic_order": "none", "formation_energy_with_spin_orbit_eV_per_atom": -1.907, "band_gap_with_spin_orbit_eV": 2.81, "least_direct_gap_with_spin_orbit_eV": 3.14, "dimensions_of_bonding": 3, "is_polar": false, "nearest_neighbours_Å": {"Te–O": 1.93, "Ti–O": 1.97, "Cd–O": 2.34}, "neighbours": {"Cd": "6 O at 2.34 Å [CdO₆ octahedron]", "Ti": "6 O at 1.97 Å [TiO₆ octahedron, angles 79 to 94°]", "Te": "6 O at 1.93 Å [TeO₆ octahedron, angles 81 to 94°]", "O": "1 Te at 1.93 Å, 1 Ti at 1.97 Å (Te–O–Ti 100°) and 1 Cd at 2.34 Å"}, "shortest_distances_of_other_pairs_Å": {"Cd–Ti": 3.83}, "lowest_mixture_of_other_formulas": [{"formula": "CdTeO4", "space_group": "Pbcn", "share_of_atoms": 0.667, "formation_energy_eV_per_atom": -1.19, "structure_is_by_analogy": true}, {"formula": "TiO2", "space_group": "I4_1/amd", "share_of_atoms": 0.333, "formation_energy_eV_per_atom": -3.326, "structure_is_from": "the Materials Project"}], "energy_above_that_mixture_meV_per_atom": -14}, "notes_on_the_results": {"notes": ["Through its 6 O, Cd shares corners with 6 Ti and 6 Te. Through its 6 O, Ti shares edges with 3 Te, and corners with 6 Cd. Through its 6 O, Te shares edges with 3 Ti, and corners with 6 Cd.", "The formation energy is relative to hcp Cd, ω-Ti (lower in r²SCAN than its usual form), trigonal Te and O₂ molecules.", "The TiO₂ in the mixture lies 14 meV per atom below its usual form, which is in space group P4_2/mnm (COD 9001681).", "The relaxed crystal is itself among the listed phases, one from Alexandria.", "No moments survive from a start with parallel spins.", "The band gap is indirect, from M to Γ. The least direct gap lies at Γ."]}, "run_times": {"relaxation_and_ground_state": ["The learned potential PET-MAD, first guess at the structure, which DFT may not use (18 atoms): 11 s on 4 vCPUs (Intel Xeon).", "r²SCAN single point, 3 runs (18 atoms): from 8 s (32 k-points) to 17 s (196 k-points) on 4 vCPUs (Intel Xeon), summing to 41 s.", "r²SCAN relaxation (18 atoms, 48 k-points, 6 steps): 16 s on 4 vCPUs (Intel Xeon).", "r²SCAN single point with band energies (18 atoms, 48 k-points, bands at 52 k-points): 5 s on 16 vCPUs (Intel Xeon).", "r²SCAN single point with band energies, 2 runs (18 atoms, 48 k-points): 7 s (bands at 6 k-points) and 8 s (bands at 10 k-points) on 4 vCPUs (Intel Xeon).", "r²SCAN+SOC single point with band energies (18 atoms, 32 k-points, bands at 10 k-points): 10 s on 16 vCPUs (Intel Xeon).", "Together these used 9.5 vCPU-minutes."]}}